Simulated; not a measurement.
{"formula": "KLaPuBr6", "space_group": "P-31c", "property": "magnetic ground state among collinear orders", "method": {"name": "r²SCAN+U (U = 1 eV on Pu)", "program": "dft", "known_error": "Our tests don't give its error for the magnetic order of a compound of Np or Pu, and it can choose the wrong order, or give one to a crystal that really has none."}, "notes": ["The moments are spins alone, and a site's is that within a sphere whose radius is about 0.4 of its atom's shortest bond.", "The values with spin–orbit coupling rest on a further run, with no atom moved and the spins started along c. All the others leave it out. A small change in an actinide's spin doesn't show that the coupling matters little.", "The moments on plutonium are the spins alone, without the orbital moment, which opposes the spin and is usually as large or larger. The real moments on plutonium, and their order, may be quite different, or they may vanish. With five 5f electrons plutonium's real moment is about 1 μB at most, and with six it is zero, so a larger spin here doesn't mean a larger real moment.", "The ground state's two gaps alone don't show whether spin–orbit coupling has inverted the bands.", "With spin–orbit coupling a gap in r²SCAN+U is usually too narrow, unless the bands are inverted, so it needn't be nearer the real one than the gap without."], "caution": "Some of these results are doubtful; see the notes after them.", "values": {"magnetic_order": "ferromagnetic", "kind_of_order_is_decided_in_this_method": false, "net_moment_μB_per_formula_unit": 6.0, "magnetisation_T": 0.19, "site_moments_μB": {"La": 0.06, "Pu": 5.53}, "with_spin_orbit": {"sizes_of_spin_moments_μB": {"Pu": 5.35}, "net_spin_moment_μB_per_formula_unit": 5.86}, "without_it_on_the_same_k_points": {"sizes_of_spin_moments_μB": {"Pu": 5.53}, "net_spin_moment_μB_per_formula_unit": 6.0}, "list_of_orders": [{"order": "parallel spins", "energy_meV_per_magnetic_atom": 0}, {"order": "spins opposed in none of the Pu–Pu pairs at 7.74 Å and half at 8.24 Å", "energy_meV_per_magnetic_atom": 0.0}, {"order": "spins opposed in none of the Pu–Pu pairs at 7.74 Å and all at 8.24 Å", "energy_meV_per_magnetic_atom": 0.1}, {"order": "spins opposed in 2/3 of the Pu–Pu pairs at 7.74 Å and 1/3 at 8.24 Å", "energy_meV_per_magnetic_atom": 0.8}]}, "structure": {"cell": {"a": 7.745, "c": 13.854}, "sites": [["K", "2b", 0, 0, 0], ["La", "2c", "1/3", "2/3", 0.25], ["Pu", "2d", "2/3", "1/3", 0.25], ["Br", "12i", 0.0055, 0.3628, 0.13]], "relaxed_in": "r²SCAN+U (U = 1 eV on Pu)", "starting_structure": "a calculated one from the Alexandria database"}, "ground_state": {"method": "r²SCAN+U", "program": "dft", "energy_above_hull_meV_per_atom": 25}, "notes_on_the_results": {"notes": ["By their coarse meshes of k-points, the list's energies can be several meV off.", "The magnetic order is undecided, since the lowest states are too close to rank with confidence. One of them has opposed spins and no net moment, and the values are for another. The spins lie 7.7 Å or more apart and hardly couple, so they would be paramagnetic at all but the lowest temperatures.", "This is the lowest state found from six collinear starts. The list's distances and energies, per Pu, are from rougher runs with fewer k-points, on the structure relaxed from parallel spins. The list leaves out further states, from +0.8 up.", "The electrons with a U may settle in several states, and this is the lowest that a search found in this cell."]}}